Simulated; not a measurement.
{"material": "amorphous Al₀.₇Nd₀.₃O₁.₅ on monolayer WS₂", "family": "amorphous insulators on monolayer channels", "design": {"channel": "WS2", "host": "Al", "guest": "Nd", "share": 0.3, "nitrogen": 0}, "what": "one cell of amorphous Al₀.₇Nd₀.₃O₁.₅", "formula": "Al32Nd14O69", "method": "Quenched from the melt with the learned potential PET-MAD, which also gave the vibrations, and relaxed with its cell in r²SCAN (our DFT code). The gap with vibrations is from one snapshot, so its difference from the gap at rest is noisy. A gap is at Γ. It passes over one filled level for every 20 anions, and up to as many empty ones that are spread over fewer than ten atoms. Our DFT code is version 0.2.0, and VASP is version 6.6.1, in our patched build r10. PET-MAD gives forces in two ways, as the gradient of its energy and by a quicker direct prediction, which needn't agree with it. This cell was quenched with the gradient, and the glasses in the method's own check against measurements with the direct forces. The optical permittivity is from r²SCAN in VASP.", "check_against_measurements": {"summary": "This method failed its check, against 20 barriers for holes by photoemission on MoS₂ and WS₂ of one or more layers. A change of insulator was 1.31 eV off (root mean square), where 0.5 was allowed and predicting no change gives 1.28. The values were 1.0 eV off, and the worst, one each of TiO₂ and ZnO, 2.5 eV. Three changes of channel on silica were 0.95 eV off, against 0.57. Six conduction edges by internal photoemission were from 0.4 eV too low to 1.4 eV too high. These figures are from before hydrogen was tethered to the anions in the melt. The channel's gap, which the barrier for electrons subtracts, is unchecked, as are the density, the permittivity and the bonds.", "properties": {}}, "known_limit": "Where our DFT code holds a lanthanide's 4f shell in the core, it uses pslibrary's PAW files with an added f projector. That projector was set by agreement with VASP, so a repeat in VASP isn't wholly independent.", "caveats": ["The learned potential treated Nd as La. DFT has Nd with its 4f shell in the core, so the edges leave out any 4f levels.", "By our own rule, a cell is partly crystallised if its cations' strongest Bragg peak is over half a perfect crystal's. Glassy ones have 0.15 to 0.4 of it, and some lie between.", "The hybrid's gaps of these glasses can miss those of real films by about 2 eV either way. Silica's is 9.9 eV against a measured 8.9 (Afanas'ev and Stesmans, 2000)."], "quench_ps": 13.8, "partly_crystallised": false, "density_g_cm3": 4.379, "optical_permittivity_zz": 3.112, "gap_ev": {"r2scan": 4.376, "hse06": 5.389, "dielectric_dependent_pbe0": 6.797, "dielectric_dependent_pbe0_with_vibrations": 6.272}, "cations": {"Al": {"anions_around": 4.312, "median_bond_angstrom": 1.785}, "Nd": {"anions_around": 6.786, "median_bond_angstrom": 2.446}}, "largest_force_left_ev_angstrom": 0.058, "structure_from_learned_potential": {"lattice_angstrom": [[11.691, 0.0, 0.0], [0.0, 11.691, 0.0], [0.0, 0.0, 11.691]], "sites_fractional": [["O", 0.1153, 0.5809, 0.1735], ["O", 0.7145, 0.6068, 0.0747], ["O", 0.8583, 0.6713, 0.3179], ["O", 0.5168, 0.5512, 0.5015], ["Al", 0.5682, 0.6765, 0.5641], ["O", 0.2468, 0.2804, 0.9636], ["O", 0.786, 0.429, 0.614], ["Al", 0.5853, 0.1266, 0.0885], ["Nd", 0.9199, 0.1807, 0.9752], ["Al", 0.4582, 0.1422, 0.8432], ["O", 0.7219, 0.0734, 0.072], ["Al", 0.807, 0.7804, 0.5849], ["Al", 0.8139, 0.9868, 0.1545], ["O", 0.2579, 0.1428, 0.1228], ["Al", 0.8968, 0.1752, 0.3116], ["O", 0.8312, 0.0407, 0.2981], ["Al", 0.6353, 0.5374, 0.1867], ["Nd", 0.272, 0.6302, 0.8208], ["Al", 0.1301, 0.3703, 0.9486], ["Al", 0.114, 0.5061, 0.564], ["O", 0.6728, 0.8764, 0.3544], ["O", 0.936, 0.5308, 0.0397], ["O", 0.9438, 0.2577, 0.6589], ["O", 0.5691, 0.0515, 0.7896], ["Al", 0.3125, 0.038, 0.486], ["Al", 0.0674, 0.5971, 0.0298], ["O", 0.7258, 0.2637, 0.8002], ["O", 0.1033, 0.0756, 0.9165], ["O", 0.2, 0.6068, 0.6403], ["O", 0.0868, 0.7418, 0.9973], ["O", 0.6052, 0.6872, 0.7118], ["Al", 0.9696, 0.6959, 0.4116], ["O", 0.5974, 0.2569, 0.4514], ["Nd", 0.4942, 0.861, 0.2678], ["Nd", 0.6854, 0.0587, 0.4615], ["O", 0.7378, 0.527, 0.8554], ["Nd", 0.9986, 0.4421, 0.2365], ["Al", 0.4267, 0.7614, 0.0376], ["O", 0.2053, 0.9357, 0.5241], ["O", 0.7997, 0.8431, 0.1162], ["O", 0.5648, 0.7949, 0.0814], ["O", 0.7674, 0.9171, 0.6291], ["O", 0.6146, 0.2513, 0.1734], ["O", 0.5461, 0.4549, 0.081], ["Al", 0.7463, 0.3206, 0.1542], ["Nd", 0.4872, 0.8599, 0.7501], ["O", 0.2879, 0.0256, 0.3355], ["O", 0.8392, 0.6666, 0.6851], ["O", 0.7066, 0.7004, 0.5002], ["O", 0.9715, 0.0608, 0.5728], ["Nd", 0.0402, 0.9585, 0.4133], ["Nd", 0.1965, 0.765, 0.1874], ["Al", 0.8902, 0.9929, 0.6857], ["Nd", 0.3854, 0.5502, 0.3444], ["O", 0.0191, 0.319, 0.866], ["Nd", 0.6771, 0.4301, 0.4361], ["O", 0.4892, 0.0471, 0.1738], ["O", 0.1848, 0.33, 0.2833], ["O", 0.3403, 0.2969, 0.4979], ["O", 0.9454, 0.0151, 0.0844], ["Al", 0.4889, 0.3381, 0.1911], ["Al", 0.2092, 0.3467, 0.4271], ["O", 0.3339, 0.0645, 0.8738], ["Al", 0.7036, 0.1139, 0.7713], ["O", 0.981, 0.5706, 0.4995], ["O", 0.031, 0.1531, 0.3744], ["O", 0.8441, 0.2453, 0.4363], ["O", 0.2009, 0.3331, 0.7056], ["O", 0.4085, 0.4945, 0.8942], ["O", 0.7513, 0.445, 0.2389], ["O", 0.6112, 0.6553, 0.281], ["O", 0.2807, 0.1174, 0.6135], ["O", 0.29, 0.8255, 0.7199], ["Al", 0.3182, 0.2584, 0.6544], ["Al", 0.7245, 0.7333, 0.3472], ["Al", 0.4567, 0.2206, 0.4296], ["Al", 0.8938, 0.5358, 0.6276], ["O", 0.9936, 0.903, 0.7503], ["O", 0.47, 0.79, 0.5569], ["Al", 0.0534, 0.3383, 0.7227], ["Nd", 0.9417, 0.8722, 0.9417], ["O", 0.4145, 0.2331, 0.2837], ["Al", 0.7034, 0.7553, 0.045], ["O", 0.3697, 0.6321, 0.1008], ["Al", 0.7283, 0.662, 0.7938], ["O", 0.8777, 0.2564, 0.1889], ["O", 0.5242, 0.1978, 0.9682], ["O", 0.7526, 0.7649, 0.9003], ["Al", 0.2253, 0.296, 0.1394], ["Nd", 0.2694, 0.7504, 0.5272], ["O", 0.0985, 0.7602, 0.3679], ["Al", 0.9797, 0.2133, 0.5132], ["O", 0.8335, 0.0517, 0.8189], ["O", 0.4383, 0.2572, 0.7469], ["Nd", 0.176, 0.9886, 0.7365], ["O", 0.0836, 0.3373, 0.0902], ["O", 0.7387, 0.1476, 0.6263], ["O", 0.5349, 0.4419, 0.2898], ["O", 0.3456, 0.8595, 0.1161], ["Al", 0.402, 0.4989, 0.0419], ["O", 0.3456, 0.7376, 0.3331], ["O", 0.2151, 0.4986, 0.4459], ["O", 0.4622, 0.072, 0.47], ["Al", 0.2336, 0.1298, 0.9687], ["Al", 0.3575, 0.1008, 0.2262], ["Al", 0.7986, 0.5088, 0.9923], ["O", 0.4199, 0.7498, 0.892], ["O", 0.081, 0.3365, 0.5065], ["O", 0.764, 0.3625, 0.0131], ["Nd", 0.5803, 0.3846, 0.8759], ["O", 0.3508, 0.3894, 0.1359], ["O", 0.0181, 0.4798, 0.6874], ["O", 0.9242, 0.8095, 0.4993], ["O", 0.1555, 0.5167, 0.9384], ["Al", 0.7965, 0.2855, 0.6665]]}, "structure_after_r2scan": {"lattice_angstrom": [[10.981, 0.262, -0.234], [0.262, 11.599, 0.237], [-0.234, 0.237, 11.885]], "sites_fractional": [["O", 0.1196, 0.5946, 0.1711], ["O", 0.695, 0.6135, 0.0647], ["O", 0.8797, 0.6523, 0.3126], ["O", 0.485, 0.6169, 0.5105], ["Al", 0.5666, 0.7311, 0.554], ["O", 0.2346, 0.2631, 0.9739], ["O", 0.7763, 0.4433, 0.5845], ["Al", 0.6122, 0.1244, 0.0991], ["Nd", 0.918, 0.1934, 0.0012], ["Al", 0.4528, 0.1367, 0.8665], ["O", 0.7657, 0.0702, 0.0948], ["Al", 0.826, 0.775, 0.5851], ["Al", 0.8257, 0.9511, 0.1991], ["O", 0.2608, 0.1412, 0.1479], ["Al", 0.8934, 0.1875, 0.3286], ["O", 0.8373, 0.0509, 0.3216], ["Al", 0.6168, 0.549, 0.1798], ["Nd", 0.258, 0.6444, 0.8127], ["Al", 0.1193, 0.3701, 0.9495], ["Al", 0.1242, 0.4934, 0.566], ["O", 0.7139, 0.8781, 0.2967], ["O", 0.9285, 0.5454, 0.0377], ["O", 0.9171, 0.2553, 0.6513], ["O", 0.5687, 0.0507, 0.8046], ["Al", 0.3776, 0.9931, 0.4937], ["Al", 0.0699, 0.6054, 0.0261], ["O", 0.6867, 0.2791, 0.743], ["O", 0.0764, 0.058, 0.983], ["O", 0.2151, 0.5926, 0.636], ["O", 0.0872, 0.7491, 0.9856], ["O", 0.6022, 0.7273, 0.6983], ["Al", 0.9852, 0.6914, 0.4158], ["O", 0.5987, 0.3095, 0.5017], ["Nd", 0.4843, 0.8513, 0.25], ["Nd", 0.7033, 0.0168, 0.4636], ["O", 0.7198, 0.5338, 0.8485], ["Nd", 0.9735, 0.4639, 0.2269], ["Al", 0.411, 0.7704, 0.0273], ["O", 0.2237, 0.9361, 0.51], ["O", 0.8145, 0.841, 0.0951], ["O", 0.5576, 0.8103, 0.0694], ["O", 0.7717, 0.9056, 0.6291], ["O", 0.6199, 0.2497, 0.1844], ["O", 0.5464, 0.4455, 0.0803], ["Al", 0.7407, 0.3349, 0.1568], ["Nd", 0.472, 0.8841, 0.7531], ["O", 0.3481, 0.9947, 0.3402], ["O", 0.8455, 0.6573, 0.6852], ["O", 0.7093, 0.7224, 0.485], ["O", 0.9841, 0.0545, 0.5772], ["Nd", 0.0482, 0.9612, 0.4025], ["Nd", 0.1574, 0.8013, 0.1801], ["Al", 0.8776, 0.0096, 0.6858], ["Nd", 0.3052, 0.5463, 0.276], ["O", 0.0073, 0.3096, 0.8674], ["Nd", 0.6325, 0.4972, 0.4408], ["O", 0.5106, 0.0477, 0.1781], ["O", 0.1786, 0.3474, 0.2811], ["O", 0.3315, 0.2652, 0.5121], ["O", 0.9937, 0.9282, 0.2117], ["Al", 0.4864, 0.3438, 0.1974], ["Al", 0.2057, 0.3365, 0.4269], ["O", 0.329, 0.0518, 0.8968], ["Al", 0.6936, 0.128, 0.7632], ["O", 0.9858, 0.5733, 0.5126], ["O", 0.0429, 0.165, 0.3888], ["O", 0.8333, 0.2435, 0.4516], ["O", 0.1679, 0.2084, 0.698], ["O", 0.403, 0.4985, 0.8819], ["O", 0.746, 0.4574, 0.2366], ["O", 0.6173, 0.661, 0.2793], ["O", 0.3603, 0.057, 0.6359], ["O", 0.2832, 0.8138, 0.698], ["Al", 0.3224, 0.2063, 0.6584], ["Al", 0.7435, 0.732, 0.3309], ["Al", 0.4765, 0.2344, 0.4492], ["Al", 0.898, 0.5221, 0.6293], ["O", 0.9888, 0.9077, 0.7558], ["O", 0.4765, 0.8601, 0.527], ["Al", 0.0401, 0.3037, 0.7259], ["Nd", 0.9372, 0.8962, 0.9398], ["O", 0.4238, 0.2423, 0.3012], ["Al", 0.7021, 0.7638, 0.0312], ["O", 0.3745, 0.6307, 0.0864], ["Al", 0.7255, 0.6724, 0.7861], ["O", 0.8816, 0.2678, 0.2024], ["O", 0.5448, 0.1953, 0.9744], ["O", 0.7545, 0.7701, 0.891], ["Al", 0.2142, 0.2929, 0.1435], ["Nd", 0.2859, 0.7298, 0.5102], ["O", 0.1184, 0.748, 0.3758], ["Al", 0.9856, 0.2108, 0.5247], ["O", 0.833, 0.0678, 0.8275], ["O", 0.4193, 0.2523, 0.7666], ["Nd", 0.1661, 0.9847, 0.6946], ["O", 0.0652, 0.3417, 0.0872], ["O", 0.7433, 0.1167, 0.6227], ["O", 0.5071, 0.4641, 0.2828], ["O", 0.3264, 0.8676, 0.1058], ["Al", 0.3966, 0.497, 0.0265], ["O", 0.338, 0.7296, 0.3095], ["O", 0.2235, 0.4893, 0.4454], ["O", 0.5087, 0.0864, 0.4674], ["Al", 0.2267, 0.1097, 0.9947], ["Al", 0.3833, 0.1041, 0.2452], ["Al", 0.7843, 0.5165, 0.9855], ["O", 0.4063, 0.761, 0.885], ["O", 0.0825, 0.3402, 0.5154], ["O", 0.7666, 0.3648, 0.0128], ["Nd", 0.5737, 0.377, 0.8652], ["O", 0.3383, 0.3914, 0.1266], ["O", 0.0349, 0.4556, 0.6921], ["O", 0.9269, 0.8125, 0.4839], ["O", 0.1557, 0.5152, 0.9406], ["Al", 0.7547, 0.2829, 0.5973]]}, "run_times": ["r²SCAN and HSE06 on the channel in our DFT code, 2 runs (3 to 12 atoms): 22 to 28 s each on 16 vCPUs (AMD EPYC, Intel Xeon).", "melt and quench of the film with PET-MAD, 16 runs (137 atoms): 819 to 2,213 s each on 4 vCPUs (AMD EPYC, Intel Xeon).", "relaxation of the sheet on the film with PET-MAD and D3, 16 runs (173 atoms): 257 to 993 s each on 4 vCPUs (AMD EPYC, Intel Xeon).", "r²SCAN+rVV10 relaxation of the stack in our DFT code, 16 runs (173 atoms): 75 to 126 s each on 16 vCPUs (AMD EPYC, Intel Xeon).", "melt, quench and vibrations of the glass with PET-MAD, on its energy's gradient, 6 runs (115 atoms): 2,290 to 3,091 s each on 4 vCPUs (Intel Xeon).", "r²SCAN relaxation of the glass in our DFT code, 6 runs (115 atoms): 107 to 1,157 s each on 16 vCPUs (AMD EPYC, Intel Xeon).", "levels of the glass in our DFT code, once with HSE06 and twice with dielectric-dependent PBE0, 6 runs (115 atoms): 227 to 377 s each on 16 vCPUs (AMD EPYC, Intel Xeon)."]}